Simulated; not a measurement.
{"formula": "Na3LaCe2S6", "space_group": "C2/m", "property": "relaxed structure and formation energy", "method": {"name": "r²SCAN+rVV10", "program": "dft", "known_error": "On compounds with a large volume per atom in our tests, it missed measured formation enthalpies by 0.06 eV per atom and volumes by 1.7% on average. Its competing phases and elements may have used any of our builds. Put on one zero, their energies agreed within 0.13 meV per atom in nine of ten, but about one magnetic run in fifty ended in another state."}, "notes": ["A learned potential took the relaxation's first steps, and DFT finished it. No distortion of lower symmetry was looked for, except any that an order of spins or orbitals brings, so the crystal may be unstable against one.", "The hull is built from a list of measured and predicted phases of these elements, in the same method. Most of those were relaxed by a learned potential and then loosely by DFT, which in a few left the potential's cell as it was.", "A label such as Na1 counts that element's sites, in the structure's order.", "The formation energy is relative to bcc Na, double hcp La, fcc Ce and orthorhombic S₈.", "Our list of phases has no other structure of this formula, so none was compared.", "r²SCAN leaves the 4f electron of trivalent Ce at the Fermi level, which can make an insulator a metal. A partly filled 4f shell has several states in r²SCAN, and a calculation can end in one that is up to 0.1 eV per atom above the lowest.", "Beside the open 4f shell of trivalent Ce, Eu or Yb, the gap in r²SCAN+rVV10 usually opens at the 4f levels, and was 4 to 8 times too narrow in our tests on five oxides.", "r²SCAN+rVV10 can choose the wrong magnetic order, or give one to a crystal that really has none.", "The moment on Ce is the spin alone, without the orbital moment, which opposes the spin and is usually larger."], "caution": "Some of these results are doubtful; see the notes after them.", "values": {"formation_energy_eV_per_atom": -2.095, "energy_above_hull_meV_per_atom": 0, "cohesive_energy_eV_per_atom": 4.99, "band_gap_eV": 0.74, "gap_is_direct": false, "least_direct_gap_eV": 0.78, "density_g_per_cm3": 3.82, "volume_Å3_per_atom": 24.67, "magnetic_order": "ferromagnetic", "kind_of_order_is_decided_in_this_method": false, "net_moment_μB_per_formula_unit": 2.0, "dimensions_of_bonding": 3, "is_polar": false, "nearest_neighbours_Å": {"Ce–S": 2.86, "La–S": 2.89, "Na–S": 2.94}, "neighbours": {"Na1": "6 S (2 at 2.94 and 4 at 2.97 Å) [NaS₆ octahedron]", "Na2": "6 S (2 at 2.94 and 4 at 2.97 Å) [NaS₆ octahedron]", "La": "6 S at 2.89 Å [LaS₆ octahedron, angles 86 to 94°]", "Ce": "6 S at 2.86 Å [CeS₆ octahedron, angles 86 to 93°]", "S1": "2 Ce at 2.86 Å, 1 La at 2.89 Å and 3 Na (1 at 2.94 and 2 at 2.97 Å)", "S2": "2 Ce at 2.86 Å, 1 La at 2.89 Å and 3 Na (1 at 2.94 and 2 at 2.97 Å)"}, "lowest_mixture_of_other_formulas": [{"formula": "NaCeS2", "space_group": "R-3m", "share_of_atoms": 0.667, "formation_energy_eV_per_atom": -2.076, "structure_is_from": "the Materials Project"}, {"formula": "NaLaS2", "space_group": "R-3m", "share_of_atoms": 0.333, "formation_energy_eV_per_atom": -2.132, "structure_is_from": "the Materials Project"}], "energy_above_that_mixture_meV_per_atom": 0}, "structure": {"cell": {"a": 7.224, "b": 12.513, "c": 6.979, "beta": 110.18}, "sites": [["Na", "2a", 0, 0, 0], ["Na", "4g", 0, 0.3327, 0], ["La", "2d", 0, 0.5, 0.5], ["Ce", "4h", 0, 0.1666, 0.5], ["S", "4i", 0.2432, 0, 0.7384], ["S", "8j", 0.2474, 0.3319, 0.7376]], "relaxed_in": "r²SCAN+rVV10", "before_relaxation": {"source": "a calculated one from the Alexandria database", "space_group": "C2/m", "cell": {"a": 7.229, "b": 12.522, "c": 7.076, "beta": 109.92}, "sites": [["Na", "2a", 0, 0, 0], ["Na", "4g", 0, 0.3331, 0], ["La", "2d", 0, 0.5, 0.5], ["Ce", "4h", 0, 0.1666, 0.5], ["S", "4i", 0.2402, 0, 0.7338], ["S", "8j", 0.2464, 0.3311, 0.7327]]}}, "notes_on_the_results": {"notes": ["The lowest orders that were compared lie within 1 meV per magnetic atom of each other, so in this method the crystal would order only below about 10 K, if at all, unless other pairs of spins couple more strongly.", "Through its 6 S, each Na shares edges with 6 Na, 2 La and 4 Ce, and corners with 2 La and 4 Ce. Through its 6 S, La shares edges with 6 Na and 6 Ce, and corners with 6 Na. Through its 6 S, Ce shares edges with 6 Na, 3 La and 3 Ce, and corners with 6 Na.", "The magnetic order is undecided, since the lowest states are too close to rank with confidence.", "The gap depends on the order: in r²SCAN+rVV10 and on the same k-points, another state, with opposed spins and no net moment, has a gap that is 0.12 eV wider.", "The band gap is indirect, from the zone-boundary point k = (0, 0, 0.5) to the zone-boundary point k = (0, 1, 0). Both edges of the gap belong to the majority spin. The least direct gap within one spin lies at the zone-boundary point k = (0, 1, 0). Here k is in the reciprocal axes of the conventional cell."]}, "run_times": {"relaxation_and_ground_state": ["The learned potential PET-MAD, first guess at the structure, which DFT may not use (12 atoms): 15 s on 4 vCPUs (AMD EPYC).", "r²SCAN+rVV10 single point (12 atoms, 36 k-points, spin-polarised): 63 s on 4 vCPUs (Intel Xeon).", "r²SCAN+rVV10 single point, 12 runs (spin-polarised): from 11 s (12 atoms, 80 k-points, light settings) to 67 s (12 atoms, 192 k-points) on 16 vCPUs, summing to 7.9 min.", "r²SCAN+rVV10 relaxation (12 atoms, 80 k-points, spin-polarised, 6 steps): 2.2 min on 16 vCPUs (Intel Xeon).", "r²SCAN+rVV10 single point (12 atoms, 80 k-points, light settings): 15 s on 4 vCPUs (Intel Xeon).", "r²SCAN+rVV10 single point, 6 runs (spin-polarised): from 13 s (24 atoms, 40 k-points, light settings) to 25 s (12 atoms, 150 k-points) on 16 vCPUs, summing to 1.8 min.", "r²SCAN+rVV10 single point with band energies, 2 runs (12 atoms, 150 k-points, spin-polarised): 68 s (bands at 50 k-points) and 88 s (bands at 148 k-points) on 16 vCPUs (Intel Xeon).", "Together these used 4.0 vCPU-hours."]}}